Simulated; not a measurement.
{"formula": "BaAu2GaSn", "space_group": "P4/nmm", "property": "electric field gradients and quadrupole couplings", "method": {"name": "r²SCAN", "program": "dft", "known_error": "These runs use's own PAW data, which differ from the ground state's."}, "notes": ["The gradients are for atoms at rest. Vzz is the tensor's principal value of largest size. A coupling is the size of eQVzz/h, for the isotope's tabulated quadrupole moment Q (Stone, IAEA, INDC(NDS)-0833, 2021). A site's number counts its element's sites in the structure's order.", "Spin–orbit coupling is left out, which can move the gradients at and beside Au and Sn. In our tests it moved some heavy elements' by next to nothing, and Bi's in Bi₂Se₃ by over half."], "caution": "Some of these results are doubtful; see the notes after them.", "values": {"sites": {"Ba": {"Vzz_1e21_V_per_m2": 0.85, "asymmetry": 0.0, "isotope": "137Ba", "quadrupole_coupling_size_MHz": 4.88, "highest_NQR_line_MHz": 2.44}, "Au1": {"Vzz_1e21_V_per_m2": -4.69, "asymmetry": 0.0, "Vzz_axis": "along c", "isotope": "197Au", "quadrupole_coupling_size_MHz": 62.0, "highest_NQR_line_MHz": 31.0}, "Au2": {"Vzz_1e21_V_per_m2": 1.78, "asymmetry": 0.0, "Vzz_axis": "along c (towards a neighbouring Sn)", "isotope": "197Au", "quadrupole_coupling_size_MHz": 23.5, "highest_NQR_line_MHz": 11.7}, "Ga": {"Vzz_1e21_V_per_m2": -0.83, "asymmetry": 0.0, "isotope": "69Ga", "quadrupole_coupling_size_MHz": 3.44, "highest_NQR_line_MHz": 1.72}, "Sn": {"Vzz_1e21_V_per_m2": 6.13, "asymmetry": 0.0}}}, "structure": {"origin_choice": 2, "cell": {"a": 4.742, "c": 10.922}, "sites": [["Ba", "2c", 0.25, 0.25, 0.2553], ["Au", "2a", 0.75, 0.25, 0], ["Au", "2c", 0.25, 0.25, 0.6092], ["Ga", "2b", 0.75, 0.25, 0.5], ["Sn", "2c", 0.25, 0.25, 0.8661]], "relaxed_in": "r²SCAN", "starting_structure": "a calculated one from the Open Quantum Materials Database"}, "ground_state": {"method": "r²SCAN", "program": "dft", "energy_above_hull_meV_per_atom": 3, "magnetic_order": "none"}, "notes_on_the_results": {"notes": ["At Au1, a coarser mesh of k-points changes the gradient by 6%.", "At Au2, a coarser mesh of k-points changes the gradient by 18%.", "By Löwdin's projections in the DFT code, Au1's d orbitals hold 9.66 electrons, and dxy + dx²−y² − (dxz + dyz)/2 − dz² is +0.01, with z along the axis of Vzz; Au2's d orbitals hold 9.57 electrons, and dxy + dx²−y² − (dxz + dyz)/2 − dz² is −0.04, with z along the axis of Vzz. These counts move charge from anions to cations, so they compare only between sites with like neighbours, and to about 0.03 electron. A positive imbalance makes Vzz more positive, but uneven p orbitals, which aren't counted, often outweigh it.", "The gradient at Au1 and Au2 is less sure than the known error says. Those of linear gold(I) were 11 to 38% too small, and those of square-planar gold(III) up to 1.9 mm/s off, most of all where the measured one is near zero.", "At Ba, Ga and Sn, a coarser mesh of k-points may change the gradient by up to a quarter, or by 0.04 × 10²¹ V/m² where it is small."]}, "run_times": {"this_property": ["r²SCAN single point with electric field gradients (10 atoms, 1,620 k-points): 1.9 min on 4 vCPUs (Intel Xeon).", "r²SCAN single point with electric field gradients on a coarser k-mesh as a check (10 atoms, 768 k-points): 24 s on 4 vCPUs (Intel Xeon).", "r²SCAN single point (10 atoms, 384 k-points): 31 s on 4 vCPUs (AMD EPYC).", "Together these used 11 vCPU-minutes."]}}